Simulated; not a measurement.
{"formula": "CsAsF6", "space_group": "R-3", "property": "dielectric response", "method": {"name": "r²SCAN perturbation theory, at 0 K", "program": "dft", "known_error": "In our tests against measurements, in r²SCAN, electronic permittivities of main-group and closed-shell compounds were typically 4% too high (65 crystals), and static ones under 20 were 4% off (85, mostly measured at room temperature)."}, "notes": ["The indices and the reflectance, at normal incidence, hold well below the gap and above the vibrations, and the polarisability is by Clausius and Mossotti's relation. A single permittivity is a mean over directions, and the single index and the reflectance follow from the mean electronic permittivity. The principal indices are listed lowest first, and the birefringence is their spread.", "Tensors have x along a and y in the plane of a and b, and a Born tensor is that of the atom at its site's listed position, with a row for each direction of the field.", "The listed frequencies are harmonic, at Γ and transverse, with each degenerate set given once. Stability away from Γ wasn't calculated.", "The remaining notes are on the crystal's structure and ground state.", "The gap of a halide in r²SCAN is typically 25 to 35% too narrow, by our tests."], "values": {"static_permittivity": 4.53, "electronic_permittivity": 2.0, "ionic_permittivity": 2.53, "refractive_index": 1.41, "principal_refractive_indices": [1.41, 1.41, 1.422], "birefringence": 0.012, "reflectance_below_the_gap": 0.029, "electronic_polarisability_Å3_per_formula_unit": 8.1, "static_permittivity_tensor": [[4.47, 0, 0], [0, 4.47, 0], [0, 0, 4.64]], "electronic_permittivity_tensor": [[1.99, 0, 0], [0, 1.99, 0], [0, 0, 2.02]], "born_charges_e": [{"site": "Cs", "mean": 1.34, "tensor": [[1.34, -0.03, 0], [0.03, 1.34, 0], [0, 0, 1.35]]}, {"site": "As", "mean": 3.92, "tensor": [[3.83, 0.08, 0], [-0.08, 3.83, 0], [0, 0, 4.09]]}, {"site": "F", "mean": -0.88, "tensor": [[-0.62, 0.1, 0.07], [0.12, -1.1, -0.28], [0.07, -0.28, -0.91]]}], "infrared_active_frequencies_cm-1": [69, 75, 232, 241, 375, 384, 672, 674], "permittivity_that_each_adds": [1.28, 0.66, 0.0, 0.0, 0.2, 0.12, 0.18, 0.09], "other_optical_frequencies_cm-1": [67, 72, 359, 360, 560, 666], "highest_polar_longitudinal_frequency_cm-1": 722}, "structure": {"cell": {"a": 7.707, "c": 7.913}, "sites": [["Cs", "3a", 0, 0, 0], ["As", "3b", 0, 0, 0.5], ["F", "18f", 0.0512, 0.204, 0.6279]], "relaxed_in": "r²SCAN", "starting_structure": "a calculated one from the Materials Project"}, "ground_state": {"method": "r²SCAN", "program": "dft", "energy_above_hull_meV_per_atom": 0, "magnetic_order": "none"}, "notes_on_the_results": {"notes": ["Of the 2.53 that the ions add to the mean permittivity, 1.28 comes from the vibration at 69 cm⁻¹ (kinetic energy 59% Cs, 26% F and 15% As) and 0.66 from that at 75 cm⁻¹ (59% Cs, 27% F and 14% As). The polar vibrations' mean frequency, weighted by what each adds and taken over inverse squares, is 81 cm⁻¹.", "The lowest optical vibration's kinetic energy is 100% F, and the highest one's 71% F and 29% As.", "The structure's symmetry forbids piezoelectricity."]}, "run_times": {"this_property": ["r²SCAN DFPT Γ-point phonons, permittivity and Born charges with their ground state (8 atoms, 81 k-points, further k-points of its own for the field's response): 9 s on 16 vCPUs (AMD EPYC)."]}}